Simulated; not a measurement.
{"formula": "ScPd2In2", "space_group": "R-3m", "property": "plasma frequency and Fermi velocity", "method": {"name": "r²SCAN", "program": "The DFT code and BoltzTraP2 26.3.1", "known_error": "In our tests on 28 metals, its plasma frequencies missed the measured ones by 13% in the median and were mostly too high, most of all in the magnets Fe and FeSn, at 1.7 and 2.6 times the measured."}, "notes": ["BoltzTraP2 interpolated the bands from 264 irreducible k-points. The sums over the Fermi surface are at 300 K, without spin–orbit coupling. The plasma frequency is Drude's, unscreened. All electrons are taken to have one mean free path λ, which isn't calculated. Correlations that make electrons heavier are left out."], "caution": "The crystal's structure or ground state is in some doubt; see the notes after the results.", "values": {"plasma_frequency_eV": 4.38, "rms_fermi_velocity_1e5_m_per_s": 6.56, "resistivity_times_mean_free_path_1e-16_ohm_m2": 17.7, "lowest_plasma_frequency_eV": 3.78, "highest_plasma_frequency_eV": 4.65, "resistivity_times_mean_free_path_along_best_axis_1e-16_ohm_m2": 15.8, "resistivity_times_mean_free_path_along_worst_axis_1e-16_ohm_m2": 22.9}, "structure": {"cell": {"a": 4.698, "c": 14.608}, "sites": [["Sc", "3a", 0, 0, 0], ["Pd", "6c", 0, 0, 0.4067], ["In", "6c", 0, 0, 0.218]], "relaxed_in": "r²SCAN", "starting_structure": "a calculated one from the Alexandria database"}, "ground_state": {"method": "r²SCAN", "program": "dft", "energy_above_hull_meV_per_atom": 94, "magnetic_order": "none"}, "notes_on_the_results": {"notes": ["The plasma frequency is 4.65 eV in the ab plane and 3.78 along c, with a root mean square of 4.38. On their own k-mesh, these sums have 0.32 states per eV and atom at the Fermi level.", "The resistivity times λ is 15.8 × 10⁻¹⁶ Ω m² in the ab plane and 22.9 along c, with a harmonic mean of 17.7.", "The remaining notes are on the crystal's structure and ground state.", "Another structure of this formula, one from Alexandria in space group P-3m1, lies 87 meV per atom below the crystal."]}, "run_times": {"this_property": ["r²SCAN single point with band energies, 3 runs (5 atoms, 675 k-points): from 18 s (bands at 94 k-points) to 34 s (bands at 320 k-points) on 4 vCPUs (Intel Xeon), summing to 80 s.", "BoltzTraP2, band interpolation and Boltzmann transport, 2 runs (5 atoms, 4 bands): 7 s (94 irreducible k-points) and 7 s (264 irreducible k-points) on 4 vCPUs (AMD EPYC).", "Together these used 6.3 vCPU-minutes."]}}